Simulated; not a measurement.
{"material": "amorphous Sb₃₂S₆₈", "nominal_atomic_percent": {"S": 68.0, "Sb": 32.0}, "how_its_cells_were_made": "A learned potential (a NEP) cooled 6 melts of about 100 atoms (starting temperature 1200 K) at 0.7 K/ps, under 0.3 GPa, and another, PET-MAD, annealed them. VASP, in r²SCAN+rVV10 without spin, then relaxed each glass's atoms and volume at 0 K. The melts were cooled under a load, which was chosen to bring six trial glasses near their measured densities. So fast a quench leaves more disorder than a real glass has, and the composition may really crystallise or unmix.", "cell": "Number 6 of 6. One cell's values scatter about the glass's.", "atoms_in_the_cell": {"S": 68, "Sb": 32}, "structure": {"method": "A learned potential's quench, last relaxed in r²SCAN+rVV10 by our DFT code.", "cubic_cell_side_angstrom": 13.905, "positions_angstrom": {"S": [[10.77, 10.89, 2.0], [2.7, 13.5, 9.67], [10.98, 11.82, 9.58], [3.57, 2.23, 1.35], [5.2, 10.29, 7.88], [4.08, 2.98, 5.28], [7.38, 5.1, 5.08], [11.73, 6.16, 9.15], [10.25, 4.93, 2.93], [0.86, 11.02, 11.19], [9.5, 11.05, 12.94], [0.65, 8.43, 5.02], [8.64, 13.81, 3.96], [2.15, 2.53, 11.31], [9.91, 2.98, 5.75], [10.88, 3.6, 11.16], [2.08, 11.71, 5.0], [1.39, 5.66, 9.18], [13.24, 0.45, 10.54], [2.81, 12.97, 6.45], [12.25, 12.88, 4.36], [4.68, 13.61, 3.38], [5.92, 10.38, 4.58], [13.15, 8.39, 1.65], [1.02, 1.98, 7.65], [8.37, 11.65, 6.97], [3.19, 5.66, 12.54], [4.3, 6.57, 6.2], [7.35, 3.6, 13.14], [9.46, 1.17, 9.31], [11.73, 9.3, 7.54], [4.15, 3.7, 8.78], [9.76, 6.74, 13.65], [6.65, 6.65, 11.97], [4.76, 8.43, 1.03], [0.2, 10.22, 12.86], [8.52, 8.31, 2.91], [6.98, 5.55, 8.6], [8.55, 2.5, 0.34], [6.87, 5.73, 1.49], [4.04, 12.74, 0.1], [1.01, 7.69, 0.84], [11.09, 1.7, 2.36], [0.39, 11.86, 0.81], [1.11, 1.5, 4.14], [10.11, 3.13, 9.31], [13.55, 4.65, 2.15], [7.21, 13.6, 12.3], [11.73, 10.85, 3.77], [13.56, 5.27, 12.21], [0.15, 1.18, 0.5], [3.81, 7.96, 9.87], [1.91, 9.35, 13.86], [6.89, 2.22, 6.93], [9.2, 8.65, 10.25], [11.66, 12.99, 6.27], [6.94, 11.32, 1.42], [10.64, 0.58, 12.55], [11.55, 6.83, 5.33], [0.71, 4.82, 5.62], [11.9, 2.84, 5.64], [13.02, 13.38, 0.96], [5.65, 2.79, 12.65], [8.01, 8.35, 6.4], [3.65, 6.18, 4.32], [6.09, 13.43, 9.28], [5.96, 10.2, 11.8], [1.5, 10.03, 8.17]], "Sb": [[6.58, 7.79, 4.5], [11.54, 9.44, 9.96], [7.5, 7.93, 0.41], [9.03, 13.28, 0.05], [11.89, 12.58, 11.74], [2.66, 9.51, 6.09], [4.62, 11.3, 2.33], [11.4, 3.8, 1.07], [3.47, 10.48, 9.7], [5.43, 0.56, 1.07], [6.03, 12.43, 6.95], [9.12, 6.31, 11.37], [3.45, 1.75, 7.49], [5.6, 4.42, 6.91], [13.17, 4.26, 9.92], [1.57, 3.94, 13.21], [1.43, 0.19, 11.79], [6.29, 8.34, 10.18], [1.56, 6.98, 11.14], [7.03, 1.8, 9.37], [2.18, 0.37, 2.27], [0.82, 13.44, 8.07], [4.5, 6.18, 1.66], [8.76, 6.07, 6.93], [7.89, 11.6, 11.02], [12.49, 4.85, 4.34], [9.23, 13.88, 6.32], [2.11, 3.76, 3.89], [9.01, 2.41, 3.4], [8.26, 10.78, 3.45], [0.28, 10.0, 3.23], [13.07, 7.24, 7.34]]}}, "density": {"method": "The volume that VASP's r²SCAN+rVV10 gave after the learned potential's quench.", "known_error": "It was about 4% under the measured density in 32 chalcogenide glasses and films.", "g_per_cm3": 3.75}, "thermal_conductivity": {"method": "Calculated by the harmonic theory of Allen and Feldman, in r²SCAN+rVV10 without spin, by our plane-wave PAW DFT code. That relaxed the cell's atoms again at its volume, to 0.003 eV/Å, and found its force constants by perturbation theory, at 300 eV and Γ. They were interpolated to 4×4×4 wavevectors. The long-ranged forces of the Born charges are left out in this cell, where the filled and empty levels at that k-point, which may be a defect's, lie within 0.5 eV, and the levels there are smeared by 0.05 eV. A mode's diffusivity sums its couplings to the others by the heat flux, and we gave that sum's delta function a Gaussian's standard deviation of 0.5 meV, which is four spacings of the lower half of the modes. The modes have Bose–Einstein statistics, and the structure is frozen at every temperature. Anharmonicity, the long free paths of sound waves, any electrons' heat and a film's interfaces are left out.", "known_error": "It usually reads low, and it failed its check on changes. For about 35 chalcogenide glasses and films at room temperature, it gave a median of about 0.75 of the measured value, and 0.6 to 1.15 for eight in ten. Most bulk selenides read about 0.7, as did Ge₂Sb₂Te₅, the best-measured film, while one laboratory's films and two Te-rich glasses mostly read high. It followed the changes among bulk Ge–Ga–Se glasses, but among like tellurides it did worse than assuming none. Other temperatures are unchecked, and many such glasses soften or crystallise below 600 K.", "at_300_k_w_per_m_k": 0.189, "along_x_y_and_z_at_300_k_w_per_m_k": [0.197, 0.204, 0.166], "by_temperature_w_per_m_k": {"100 K": 0.157, "150 K": 0.174, "200 K": 0.182, "250 K": 0.187, "300 K": 0.189, "400 K": 0.192, "500 K": 0.193, "600 K": 0.194}}, "run_times": ["r²SCAN+rVV10 relaxation, perturbation theory and Allen–Feldman sums in our DFT code (100 atoms): 465 s on 16 vCPUs (AMD EPYC)."]}